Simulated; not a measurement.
{"formula": "HgIn2Te4", "space_group": "I-42m", "property": "the electronic permittivity and Born charges in a chosen functional, on the same structure", "method": {"name": "the electrons' response, starting from the crystal as relaxed in r²SCAN+rVV10", "program": "our DFT code", "settings": {"functional": "hse06"}, "run_in": "HSE06", "by_quantity": ["birefringence: HSE06, on the structure from r²SCAN+rVV10, of the electrons alone, at long wavelengths; in size", "electronic permittivity: HSE06, on the structure from r²SCAN+rVV10", "refractive index: HSE06, on the structure from r²SCAN+rVV10, of the electrons alone, at long wavelengths"], "in_general": "Perturbation theory in the chosen functional, with no U, gives the electrons' response to a uniform field, with local fields and exchange and correlation. The structure and magnetic order stay the ground state's, so a difference between functionals is the electrons' alone. Against about 20 crystals' measurements, the mean permittivity in PBEsol was typically 10% high, in r²SCAN 4% high and in HSE06 2% off, more at narrow gaps. Our DFT code, or in a repeat VASP, gives the permittivity and the Born charges, and our own scripts impose the crystal's symmetry and the charges' sum rule, and take square roots for the indices.", "caveats": ["Two orderings of Hg and In have been reported. This is the one in I-42m, and the one in I-4 is calculated apart."]}, "caution": "Some of these results are doubtful; see the notes after them.", "values": {"electronic_permittivity_in_HSE06": 9.2, "refractive_index_in_HSE06": 3.032, "birefringence_in_HSE06": 0.018}, "structure": {"cell": {"a": 6.217, "c": 12.663}, "sites": [["Hg", "2a", 0, 0, 0], ["In", "4d", 0, 0.5, 0.25], ["Te", "8i", 0.2794, 0.2794, 0.1131]], "relaxed_in": "r²SCAN+rVV10", "starting_structure": "a guess, made by ordering Hg and In as in a defect stannite, in the cell of an entry of the Crystallography Open Database"}, "notes_on_the_results": {"notes": ["Our DFT code calculated the response to a field by perturbation theory in HSE06, on the structure from r²SCAN+rVV10. The field's k-mesh was a little too coarse. So the response is corrected by two thirds of the change that r²SCAN shows from that mesh to a converged one, since HSE06's electronic permittivity changed by about that share in our tests. Uncorrected, its mean is 9.01.", "Electronic permittivity ε∞, with the ions held: 9.23 in the plane of a and b and 9.12 along c, with a mean of 9.20. Well below the gap and above the vibrations, the mean gives a refractive index of 3.032, and the birefringence is 0.018, with the lower index for a field along c.", "Born charges in e, as means over directions: Hg +2.66, In +2.84, Te −2.08 (principal values −2.70, −2.41 and −1.14)."], "on_the_method": {"caveats": ["Our DFT code calculated the response to a field by perturbation theory in HSE06, on the structure from r²SCAN+rVV10. The field's k-mesh was a little too coarse. So the response is corrected by two thirds of the change that r²SCAN shows from that mesh to a converged one, since HSE06's electronic permittivity changed by about that share in our tests."]}}, "run_times": {"this_calculation": ["Our DFT code, HSE06 single point (7 atoms, 32 k-points): 32 s on 16 vCPUs (Intel Xeon).", "Our DFT code, HSE06 DFPT permittivity and Born charges with their ground state (7 atoms, 32 k-points): 10 min on 16 vCPUs (Intel Xeon).", "Our DFT code, HSE06 DFPT permittivity and Born charges with their ground state (7 atoms, 147 k-points): 29 min on 32 vCPUs (AMD EPYC).", "Our DFT code, r²SCAN DFPT permittivity and Born charges with their ground state (7 atoms, 32 k-points): 78 s on 4 vCPUs (AMD EPYC).", "Our DFT code, r²SCAN DFPT permittivity and Born charges with their ground state, 2 runs (7 atoms): 2.0 min (147 k-points) and 2.6 min (5×5×5 k-mesh, 10×10×10 non-uniform k-mesh for the field's response in a reduced basis) on 16 vCPUs.", "Together these used 20 vCPU-hours."]}}